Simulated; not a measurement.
{"formula": "YMg5Cu2", "space_group": "Immm", "property": "Bader charges", "method": {"name": "r²SCAN, with Bader's analysis of an all-electron density by linearised augmented plane waves (LAPW), on the structure that was relaxed by PAW", "program": "The DFT code, after a first analysis in the DFT code", "known_error": "LAPW is used since a first analysis by PAW showed a very flat density between the atoms. There a small change of the density can create, remove or multiply the electrons outside the atoms, and the DFT code warns that even a small error or strain can change an atom's charge by over 1 e. We give no figure for LAPW's own error, and these values are for one functional, one volume and one k-mesh, and for its default basis. A larger basis can still change or remove a faint maximum."}, "notes": ["Sites are numbered by element in the order of the structure's list, and are given only where an element's atoms differ by 0.05 e or more.", "A Bader charge is not an oxidation state: in a salt it's usually smaller, and in an alloy it also counts how the atoms share the space.", "Our own script averages the atoms' charges, and gives any maximum of the density on a bond between two like atoms of a non-metal or metalloid to those atoms.", "Electrons between the atoms, as in an electride, count as an atom's unless the density has a maximum there."], "structure": {"cell": {"a": 3.855, "b": 8.289, "c": 10.268}, "sites": [["Y", "2a", 0, 0, 0], ["Mg", "2d", 0.5, 0, 0.5], ["Mg", "8l", 0, 0.1921, 0.3452], ["Cu", "4j", 0.5, 0, 0.229]], "relaxed_in": "r²SCAN", "starting_structure": "a calculated one from the Alexandria database"}, "values": {"mean_charges_e": {"Y": 1.59, "Mg": 1.08, "Cu": -3.5}, "charges_of_unlike_sites_e": {"Mg1": 0.94, "Mg2": 1.12}, "mean_basin_volumes_Å3": {"Y": 19.4, "Mg": 11.1, "Cu": 44.5}}, "ground_state": {"method": "r²SCAN", "program": "dft", "energy_above_hull_meV_per_atom": 46, "magnetic_order": "none"}, "notes_on_the_results": {"notes": ["LAPW finds no maxima of the density that belong to no atom, but a small change of the density could create some.", "A run by PAW on the same build, with a cutoff of 700 eV, has no electrons outside the atoms, and the same charges within 0.02 e."]}, "run_times": {"this_property": ["r²SCAN single point with Bader charges (8 atoms, 640 k-points): 25 s on 4 vCPUs (AMD EPYC).", "r²SCAN all-electron LAPW single point with Bader charges (8 atoms, 640 k-points): 93 s on 4 vCPUs (Intel Xeon).", "r²SCAN single point with Bader charges (8 atoms, 640 k-points, 700 eV cutoff): 30 s on 4 vCPUs (Intel Xeon).", "Together these used 9.9 vCPU-minutes."]}}